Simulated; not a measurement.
{"formula": "CaMg3Ni", "space_group": "Cmmm", "property": "orbital make-up of the electronic states", "method": {"name": "r²SCAN, with Löwdin's projections of the states", "program": "our DFT code", "known_error": "In our tests on 61 crystals, our DFT code and VASP agreed within 0.05 eV on a centre and 1 point on a share nine times in ten, but another choice of orbitals often changes a share by 10 to 60% of itself, and typically moves a centre by 0.1 eV, or by 0.3 for an early metal's d and 0.7 for a metal's p."}, "notes": ["Our DFT code projects the states on free atoms' orbitals, made orthogonal by Löwdin's method, and our own script averages over energy, so counts and shares are approximate.", "A shell's centre is the mean energy of the middle 80% of its filled states, over all its element's atoms, and its marks are the means around their 10% and 90% points. Its count includes its share of the bonds, so a formally empty shell has one too.", "Energies are from the Fermi level, and states are counted down to −12 eV. A shell may have gaps between its marks, so its centre is a mean and needn't be a level. Weight in a distant band can pull a mark far out, and the centre too.", "Densities of states are of both spins, and are converged to about 5%, except beside narrow peaks and in dips. Those at the Fermi level are averaged over about 0.1 eV, so beside a steep edge they take in its tail.", "The empty d shell of Ca is projected on for the shares, and not for the counts.", "The d shell of Ca is wide enough to take in part of the neighbours' states, so its weight at the Fermi level can be too high."], "caution": "Some of these results are doubtful; see the notes after them.", "values": {"filled_shells": {"Ni 3d": {"electrons_per_atom": 9.2, "centre_eV": -1.43, "lower_mark_eV": -2.1, "upper_mark_eV": -0.9}}, "states_at_the_fermi_level_per_eV_per_atom": 0.57, "mean_states_per_eV_per_atom_in_ranges_from_the_fermi_level": {"−1.5 to 0 eV": 1.1, "−0.3 to 0 eV": 0.59, "0 to 0.3 eV": 0.51, "0 to 1.5 eV": 0.47}, "shares_at_the_fermi_level_percent": {"Ca 3d": 22, "Ni 3d": 17, "the rest": 60}, "states_at_the_fermi_level_per_eV_per_atom_of_its_element": {"Ca 3d": 0.64, "Ni 3d": 0.5}}, "structure": {"cell": {"a": 8.453, "b": 12.591, "c": 4.172}, "sites": [["Ca", "4i", 0, 0.2957, 0], ["Mg", "2a", 0, 0, 0], ["Mg", "2c", 0.5, 0, 0.5], ["Mg", "8q", 0.199, 0.1201, 0.5], ["Ni", "4g", 0.3161, 0, 0]], "relaxed_in": "r²SCAN", "starting_structure": "a calculated one from the Alexandria database"}, "ground_state": {"method": "r²SCAN", "program": "our DFT code", "energy_above_hull_meV_per_atom": 43, "magnetic_order": "none"}, "notes_on_the_results": {"notes": ["Within 1.5 eV of the Fermi level the density of states, per eV and atom and averaged over about 0.1 eV, is highest (2.85) at −1.35 eV. It stays above half of that from −1.83 to −1.12 eV, which reaches beyond those 1.5 eV. Within 1.5 eV of the Fermi level it is lowest (0.41) at +0.95 eV.", "The rest of the states lies in shells that aren't named, such as most elements' outer s, or in no orbital, as between the atoms. At the Fermi level it is so large that the named shells are a poor description. Most metals' empty p shells aren't projected on, so their neighbours' counts and shares take in part of that weight."]}, "run_times": {"this_property": ["Our DFT code, r²SCAN single point with density of states, 2 runs (10 atoms, 225 k-points, 1,600-point k-mesh for the density of states): 26 to 27 s each on 16 vCPUs (AMD EPYC).", "Of these, the runs added for the analysis of the shells (methods run: r²SCAN) used 6.9 vCPU-minutes.", "Of these, the runs added for the analysis of the Fermi level (methods run: r²SCAN) used 7.2 vCPU-minutes.", "A calculation may also rest on runs that weren't added for it."]}}